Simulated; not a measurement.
{"formula": "Pt2Si", "space_group": "I4/mmm", "property": "lattice thermal conductivity", "of": {"temperature_K": 600}, "method": {"name": "the phonons' Boltzmann equation with three-phonon, four-phonon and isotope scattering but none by electrons, and wave-like tunnelling between branches, on forces from r²SCAN", "program": "The DFT code, phono3py 4.13 and FourPhonon 1.3, with our own scripts for the force constants", "known_error": "In our test on six metals, against the lattice's part in published calculations that have the electrons' scattering, three came within 15% and three were about 2 to 4 times too high, and four carbides and nitrides that we checked for their high values were 4 to 9 times too high."}, "notes": ["The conductivity is a mean over directions, for the perfect lattice as it is at 0 K, whether or not that survives to this temperature.", "The force constants were fitted to the forces in 88 randomly displaced supercells, without the long-range forces of Born charges, which need a gap.", "In r²SCAN the crystal has no gap, or one of under 0.1 eV. Heat that electrons carry, which is most of a good metal's, is left out, and so is their scattering of phonons. In our test, InAs, InSb and black phosphorus, whose calculated gaps are under 0.1 eV, came within 13% of their measured conductivities. Cu, TiC and θ-TaN came within 15% of the lattice's part in published calculations that have that scattering, but W was 4 times as high. Al was about 2 to 3.5 times as high as published even without it.", "The strongest bonds set the cubic forces' share, which says little of a loosely held atom.", "The carriers' medians are weighted by the heat that each mode carries, and that of the free path needn't be the product of the other two. These medians follow whichever modes still carry the heat, so more scattering can raise them.", "The carriers' speed along a direction is only its part that way, and the figures that name no direction are of the mean.", "Branches are counted from the lowest at each wavevector.", "The phonons' mesh has 6,358 wavevectors, and a listed mode's share of the heat is that of all its equivalent wavevectors together. The modes nearest Γ also stand for the longer waves that the mesh misses, so their shares, and those of the lowest frequencies, depend on the mesh. The four-phonon rates are sampled at random, so the lifetime and share of a mode that is scattered mostly that way can be far off.", "Tunnelling between branches is in the conductivity, and is left out of the shares of the heat and of the medians. Tunnelling isn't calculated again for any figure in grains, with one isotope or without four-phonon scattering.", "The grains' walls are taken to scatter every phonon.", "The heat capacity and the diffusivity too are the vibrations' alone.", "The supercells' electrons are smeared by 0.2 eV, which weakens any anomaly that comes from the Fermi surface.", "Wavevectors q are in the reciprocal axes of the conventional cell.", "The values leave out spin–orbit coupling."], "values": {"conductivity_W_per_m_K": 7.7, "conductivity_by_axis_W_per_m_K": {"a": 9.8, "b": 9.8, "c": 3.7}, "isotopically_pure_conductivity_W_per_m_K": 7.8, "conductivity_in_100_nm_grains_W_per_m_K": 6.4, "lattice_thermal_diffusivity_mm2_per_s": 3.0, "isochoric_heat_capacity_MJ_per_m3_K": 2.62, "heat_carriers": {"median_free_path_nm": 13, "median_speed_km_per_s": 2.1, "median_lifetime_ps": 5.5, "percent_of_heat_capacity_that_carries_half_the_heat": 5.7}, "heat_carriers_along_the_best_direction": {"median_speed_km_per_s": 1.8, "median_lifetime_ps": 5.7, "percent_of_heat_capacity_that_carries_half_the_heat": 3.5}, "heat_carriers_along_the_worst_direction": {"median_speed_km_per_s": 1.5, "median_lifetime_ps": 4.2, "percent_of_heat_capacity_that_carries_half_the_heat": 3.4}, "frequency_below_which_heat_is_carried_cm-1": {"50%": 93, "90%": 143}, "percent_of_heat_by_frequency_cm-1": {"0 to 40": 12, "40 to 60": 11, "60 to 80": 15, "80 to 100": 20, "100 to 120": 19, "120 to 140": 11, "140 to 160": 7, "over 160": 4}, "percent_of_heat_by_branch": {"1": 10, "2": 27, "3": 35, "4": 13, "5": 9, "6": 4, "7 to 9": 2}, "modes_that_carry_the_most_heat": [{"branch": 3, "at": "q = (1/17, 0, 0)", "equivalent_wavevectors": 4, "frequency_cm-1": 23, "speed_km_per_s": 4.6, "lifetime_ps": 62, "percent_of_heat": 1.9}, {"branch": 3, "at": "q = (1/17, 0, 1/11)", "equivalent_wavevectors": 8, "frequency_cm-1": 31, "speed_km_per_s": 4.2, "lifetime_ps": 30, "percent_of_heat": 1.4}, {"branch": 3, "at": "q = (2/17, 1/17, 1/11)", "equivalent_wavevectors": 16, "frequency_cm-1": 59, "speed_km_per_s": 4.7, "lifetime_ps": 13, "percent_of_heat": 1.1}, {"branch": 3, "at": "q = (1/17, 1/17, 1/11)", "equivalent_wavevectors": 8, "frequency_cm-1": 42, "speed_km_per_s": 4.8, "lifetime_ps": 17, "percent_of_heat": 0.9}, {"branch": 3, "at": "q = (3/17, 1/17, 1/11)", "equivalent_wavevectors": 16, "frequency_cm-1": 77, "speed_km_per_s": 4.4, "lifetime_ps": 13, "percent_of_heat": 0.9}, {"branch": 3, "at": "q = (1/17, 1/17, 0)", "equivalent_wavevectors": 4, "frequency_cm-1": 38, "speed_km_per_s": 5.2, "lifetime_ps": 24, "percent_of_heat": 0.8}, {"branch": 3, "at": "q = (3/17, 2/17, 1/11)", "equivalent_wavevectors": 16, "frequency_cm-1": 91, "speed_km_per_s": 4.4, "lifetime_ps": 12, "percent_of_heat": 0.8}, {"branch": 3, "at": "q = (2/17, 1/17, 0)", "equivalent_wavevectors": 8, "frequency_cm-1": 57, "speed_km_per_s": 5.0, "lifetime_ps": 15, "percent_of_heat": 0.7}], "heat_capacity_weighted_anharmonic_linewidth_percent_of_frequency": 2.7, "cubic_forces_at_classical_thermal_displacements_percent_of_harmonic": 24, "four_phonon_percent_of_heat_carrying_phonons_scattering": 27, "tunnelling_percent_of_conductivity": 2}, "structure": {"cell": {"a": 3.945, "c": 5.952}, "sites": [["Pt", "4d", 0, 0.5, 0.25], ["Si", "2a", 0, 0, 0]], "relaxed_in": "r²SCAN", "starting_structure": "a measured one from the Crystallography Open Database"}, "ground_state": {"method": "r²SCAN", "program": "dft", "energy_above_hull_meV_per_atom": 0, "magnetic_order": "none"}, "notes_on_the_results": {"notes": ["The conductivity would be 51% higher without four-phonon scattering, and 7% lower in the relaxation-time approximation.", "Our own correction for the longest sound waves, which phono3py's mesh samples poorly, gives 3% of the conductivity.", "A separate calculation of its harmonic spectrum, by frozen waves, found no imaginary mode at its own wavevectors."]}, "run_times": {"this_property": ["Drawing of randomly displaced supercells: 1 s on 4 vCPUs (Intel Xeon).", "r²SCAN single point, 90 runs: from 9 s (21 atoms, 60 k-points) to 80 s (30 atoms, 100 k-points) on 16 vCPUs, summing to 41 min.", "r²SCAN single point, 2 runs (18 atoms, 60 k-points): 26 to 28 s each on 4 vCPUs (AMD EPYC).", "phono3py and FourPhonon, phonon Boltzmann transport with three-phonon scattering and randomly sampled four-phonon processes, after a fit of force constants to given forces (3 atoms, 6,358 three-phonon q-points): 6.1 min on 16 vCPUs (Intel Xeon).", "Together these used 13 vCPU-hours."]}}